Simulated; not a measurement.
{"formula": "Mn2TiF8", "space_group": "C2/m", "property": "effective masses", "method": {"name": "r²SCAN+U without spin–orbit coupling or phonons, as the bare bands' conductivity masses, averaged over each edge's carriers at 300 K", "program": "The DFT code and BoltzTraP2 26.3.1"}, "notes": ["A carrier's mass is the harmonic mean over directions.", "The distance to the next band is the least at one k-point, among the states within 0.1 eV of the edge.", "The moments are held in their order, which a real crystal may have lost at 300 K. Another order, even of nearly the same energy, can halve or double a heavy mass.", "Values are capped at 50 mₑ. A heavier mass is only rough, and the interpolation's noise can make it far too light.", "These masses can depend strongly on the U, and with the same U two codes differed by a quarter in one of our tests. Real carriers in such a crystal may hop as small polarons, which are left out.", "The remaining notes are on the crystal's structure and ground state.", "In our tests on five chlorides and bromides, the gap in r²SCAN with a U was up to 1.5 eV too narrow. We have tested no fluoride, whose gap may be several eV too narrow.", "r²SCAN+U can choose the wrong magnetic order, or give one to a crystal that really has none."], "caution": "Some of these results are doubtful; see the notes after them.", "values": {"electron_mass_mₑ": "over 50", "electron_masses_by_direction_mₑ": {"along b": "over 50", "at 17° from [10−1]": "over 50", "at 22° from [101]": "over 50"}, "electron_density_of_states_mass_mₑ": 44, "effective_density_of_conduction_states_at_300_K_per_cm3": 7.3e+21, "distance_to_the_next_conduction_band_of_its_spin_eV": 0.0, "hole_mass_mₑ": 31, "hole_masses_by_direction_mₑ": {"at 4° from c": 14, "along b": 49, "at 4° from the normal to the bc plane": "over 50"}, "hole_density_of_states_mass_mₑ": 21, "effective_density_of_valence_states_at_300_K_per_cm3": 2.4e+21, "distance_to_the_next_valence_band_of_its_spin_eV": 0.22}, "structure": {"cell": {"a": 9.044, "b": 6.912, "c": 4.392, "beta": 104.69}, "sites": [["Mn", "4i", 0.3549, 0, 0.666], ["Ti", "2a", 0, 0, 0], ["F", "4i", 0.137, 0, 0.751], ["F", "4i", 0.4063, 0, 0.214], ["F", "8j", 0.1225, 0.1927, 0.247]], "relaxed_in": "r²SCAN+U (U = 1.7 eV on Mn and 1.4 eV on Ti)", "starting_structure": "a calculated one from the Alexandria database"}, "ground_state": {"method": "r²SCAN+U", "program": "dft", "energy_above_hull_meV_per_atom": 42, "magnetic_order": "antiferromagnetic"}, "notes_on_the_results": {"notes": ["Electrons: 120 mₑ along b, 190 at 17° from [10−1] and 440 at 22° from [101], with a harmonic mean of 190. Their density-of-states mass, with all bands and valleys, is 43.9 mₑ. Two bands of one spin meet at the edge, to within 5 meV.", "Holes: 14.0 mₑ at 4° from c, 48.6 along b and 180 at 4° from the normal to the bc plane, with a harmonic mean of 30.7. Their density-of-states mass, with all bands and valleys, is 21.1 mₑ. At the edge's own wavevector, the next band of its spin lies 0.29 eV lower. Among the states within 0.1 eV of the edge, that vertical distance falls to about 0.22 eV.", "The magnetic cell is twice as large as the crystal's primitive cell. That folds the bands, so the next band can be the same one, brought from another wavevector."], "on_the_method": {"known_error": "We have no test on magnets or on bands as narrow as its electrons' and holes', whose masses depend strongly on the functional and the U, and whose real carriers often hop as small polarons."}}, "run_times": {"this_property": ["r²SCAN+U single point with band energies, 5 runs (22 atoms, 144 k-points, spin-polarised): from 17 s (bands at 1 k-point) to 74 s (bands at 320 k-points) on 16 vCPUs (AMD EPYC), summing to 3.6 min.", "BoltzTraP2, band interpolation and Boltzmann transport (22 atoms, 18 bands, 160 irreducible k-points): 8 s on 4 vCPUs (AMD EPYC).", "Together these used 59 vCPU-minutes."]}}